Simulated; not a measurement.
{"formula": "C10H8N2O2S2Sn", "space_group": "P-1", "property": "Bader charges", "method": {"name": "r²SCAN+rVV10, with Bader's analysis of the density", "program": "our DFT code", "known_error": "In our tests on over 100 crystals, our DFT code's and VASP's mean charges of an element differed by 0.01 e in the median, and by about 0.3 e at most, in perchlorates, where our DFT code's match a calculation with all the electrons."}, "notes": ["Sites are numbered by element in the order of the structure's list, and are given only where an element's atoms differ by 0.05 e or more.", "A Bader charge is not an oxidation state: in a salt it's usually smaller, and in an alloy it also counts how the atoms share the space.", "Our own script averages the atoms' charges, and gives any maximum of the density on a bond between two like atoms of a non-metal or metalloid to those atoms.", "The values leave out spin–orbit coupling.", "The remaining notes are on the crystal's structure and ground state.", "In a crystal of molecules, the gap in r²SCAN+rVV10 was typically 35 to 45% narrower than by G₀W₀ in our tests."], "structure": {"cell": {"a": 7.351, "b": 7.522, "c": 11.357, "alpha": 87.73, "beta": 73.79, "gamma": 79.86}, "sites": [["N", "2i", 0.013, -0.001, 0.1429], ["N", "2i", 0.2734, 0.3761, 0.6183], ["H", "2i", 0.0479, 0.2579, 0.8332], ["H", "2i", 0.1883, 0.335, 0.3035], ["H", "2i", 0.2183, 0.6302, 0.3795], ["H", "2i", 0.2184, 0.0608, 0.4376], ["H", "2i", 0.2783, 0.1039, 0.6413], ["H", "2i", 0.2901, 0.6033, 0.1647], ["H", "2i", 0.4294, 0.1379, 0.1164], ["H", "2i", 0.4686, 0.1885, 0.8523], ["Sn", "2i", 0.2954, 0.6445, 0.8234], ["C", "2i", 0.0664, 0.8195, 0.1569], ["C", "2i", 0.1418, 0.116, 0.1242], ["C", "2i", 0.2149, 0.3449, 0.392], ["C", "2i", 0.2304, 0.5095, 0.4337], ["C", "2i", 0.2293, 0.1933, 0.4659], ["C", "2i", 0.252, 0.748, 0.1566], ["C", "2i", 0.258, 0.529, 0.5493], ["C", "2i", 0.26, 0.2127, 0.5781], ["C", "2i", 0.3287, 0.0449, 0.1287], ["C", "2i", 0.3854, 0.863, 0.1448], ["O", "2i", 0.1686, 0.9428, 0.8568], ["O", "2i", 0.3062, 0.3819, 0.7271], ["S", "2i", 0.0744, 0.3401, 0.093], ["S", "2i", 0.268, 0.7344, 0.6053]], "relaxed_in": "r²SCAN+rVV10", "starting_structure": "a measured one from the Crystallography Open Database"}, "values": {"mean_charges_e": {"N": -0.73, "H": 0.1, "Sn": 1.2, "C": 0.13, "O": -0.71, "S": -0.22}, "charges_of_unlike_sites_e": {"H1": 0.16, "H2": 0.09, "H3": 0.08, "H4": 0.09, "H5": 0.13, "H6": 0.08, "H7": 0.08, "H8": 0.12, "C1": 0.4, "C2": 0.23, "C3": -0.02, "C4": 0.02, "C5": 0.03, "C6": 0.0, "C7": 0.21, "C8": 0.41, "C9": 0.01, "C10": -0.02}, "mean_basin_volumes_Å3": {"N": 9.7, "H": 6.2, "Sn": 28.1, "C": 10.6, "O": 15.1, "S": 28.5}}, "ground_state": {"method": "r²SCAN+rVV10", "program": "our DFT code", "energy_above_hull_meV_per_atom": 358, "magnetic_order": "none"}, "notes_on_the_results": {"notes": ["The basins leave out 2% of the cell, where the density is under 0.001 electrons per bohr³."]}, "run_times": {"this_property": ["Our DFT code, r²SCAN+rVV10 single point with Bader charges (50 atoms, 75 k-points): 31 s on 16 vCPUs (AMD EPYC)."]}}